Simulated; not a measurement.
{"formula": "K4MnAs2S8", "space_group": "P2/c", "property": "orbital make-up of the electronic states", "method": {"name": "r²SCAN+rVV10, with Löwdin's projections of the states", "program": "our DFT code", "known_error": "In our tests on 61 crystals, our DFT code and VASP agreed within 0.05 eV on a centre and 1 point on a share nine times in ten, but another choice of orbitals often changes a share by 10 to 60% of itself, and typically moves a centre by 0.1 eV, or by 0.3 for an early metal's d and 0.7 for a metal's p."}, "notes": ["Our DFT code projects the states on free atoms' orbitals, made orthogonal by Löwdin's method, and our own script averages over energy, so counts and shares are approximate.", "A shell's centre is the mean energy of the middle 80% of its filled states, over all its element's atoms, and its marks are the means around their 10% and 90% points. Its count includes its share of the bonds, so a formally empty shell has one too.", "Energies are from the valence-band top, and states are counted down to −12 eV, or −17 for K 3p, As 4s, As 4p and S 3p. A shell may have gaps between its marks, so its centre is a mean and needn't be a level. Weight in a distant band can pull a mark far out, and the centre too.", "The shares of the highest filled and the lowest empty state are means over any states that are degenerate with them. Those within 0.3 eV can differ, since a flatter band nearby can outweigh that state.", "The rest of the states lies in shells that aren't named, such as most elements' outer s, or in no orbital, as between the atoms. Most metals' empty p shells aren't projected on, so their neighbours' counts and shares take in part of that weight.", "The remaining notes are on the crystal's structure and ground state.", "Without a U, the gap in r²SCAN+rVV10 of a compound with moments on an open d shell can be several times too narrow.", "r²SCAN+rVV10 can choose the wrong magnetic order, or give one to a crystal that really has none."], "structure": {"cell": {"a": 9.111, "b": 8.532, "c": 21.492, "beta": 110.01}, "sites": [["K", "2e", 0, 0.0914, 0.25], ["K", "2e", 0, 0.6207, 0.25], ["K", "4g", 0.2689, 0.3826, 0.985], ["K", "4g", 0.2954, 0.396, 0.1639], ["K", "4g", 0.4727, 0.1143, 0.8664], ["Mn", "4g", 0.1265, 0.1296, 0.4582], ["As", "4g", 0.1187, 0.1641, 0.6145], ["As", "4g", 0.3261, 0.3114, 0.3757], ["S", "4g", 0.0808, 0.3504, 0.3672], ["S", "4g", 0.1001, 0.3384, 0.5387], ["S", "4g", 0.1121, 0.1106, 0.882], ["S", "4g", 0.1786, 0.0503, 0.0709], ["S", "4g", 0.2805, 0.2342, 0.7082], ["S", "4g", 0.3512, 0.1965, 0.2912], ["S", "4g", 0.4104, 0.1588, 0.4626], ["S", "4g", 0.4534, 0.4723, 0.8924]], "relaxed_in": "r²SCAN+rVV10", "starting_structure": "a measured one from the Crystallography Open Database"}, "values": {"filled_shells": {"K 3p": {"electrons_per_atom": 6.0, "centre_eV": -13.33, "lower_mark_eV": -13.7, "upper_mark_eV": -12.9}, "Mn 3d": {"electrons_per_atom": 5.3, "centre_eV": -2.42, "lower_mark_eV": -3.6, "upper_mark_eV": -0.5}, "As 4s": {"electrons_per_atom": 1.4, "centre_eV": -13.28, "lower_mark_eV": -15.9, "upper_mark_eV": -8.5}, "As 4p": {"electrons_per_atom": 2.8, "centre_eV": null, "lower_mark_eV": null, "upper_mark_eV": -4.3}, "S 3p": {"electrons_per_atom": 4.8, "centre_eV": -2.34, "lower_mark_eV": -5.4, "upper_mark_eV": -0.8}}, "shares_within_0.3_eV_of_the_valence_band_top_percent": {"S 3p": 65, "Mn 3d": 31, "As 4p": 1, "the rest": 3}, "shares_within_0.3_eV_of_the_conduction_band_bottom_percent": {"S 3p": 56, "As 4s": 24, "Mn 3d": 7, "As 4p": 1, "the rest": 12}, "shares_of_the_highest_filled_state_percent": {"S 3p": 64, "Mn 3d": 31, "As 4p": 1, "the rest": 4}, "shares_of_the_lowest_empty_state_percent": {"S 3p": 57, "As 4s": 24, "Mn 3d": 7, "As 4p": 1, "the rest": 11}}, "ground_state": {"method": "r²SCAN+rVV10", "program": "our DFT code", "energy_above_hull_meV_per_atom": 13, "magnetic_order": "antiferromagnetic"}, "notes_on_the_results": {"notes": ["Part of As 4p lies far down, among the s bands, which pull its lower mark down to −12.9 eV, and can pull its centre too, which comes out at −7.18 eV, so neither is given as a value.", "The highest energy at which K 3p holds most of the states is −13.04 eV, and the next band begins 0.15 eV above that."]}, "run_times": {"this_property": ["Our DFT code, r²SCAN+rVV10 single point with density of states (120 atoms, 3×3×3 k-mesh, 75-point k-mesh for the density of states, spin-polarised): 27 min on 32 vCPUs (Intel Xeon)."]}}